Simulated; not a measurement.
{"formula": "BaZrN2", "space_group": "P4/nmm", "property": "point defect", "of": {"defect": "Ba vacancy"}, "method": {"name": "r²SCAN supercell at one k-point, searched from several starting structures in PBEsol, corrected for its size, and set against HSE06's band edges", "program": "VASP 6.6.1, with our DFT code for the band edges and the permittivity, and pydefect 0.10.1 for the correction", "known_error": "This sort of defect wasn't checked systematically, but donors' levels deeper than 0.1 eV were 0.4 eV from measured ones on average, and anion vacancies' 0.6 eV; formation energies were 0.5 eV off for Schottky and Frenkel pairs, nearly all in halides, and a like calculation of neutral oxygen vacancies was 0.8 eV off."}, "notes": ["Charges from +4 to −2 were calculated, in a supercell of 64 atoms whose images lie 11.8 Å apart. There, at one mean-value k-point, away from Γ, VASP relaxed 30 defect structures with PBEsol, and then, with r²SCAN, the best at each charge that the defect held. A relaxation stops, often at its first step in the second functional, once it is predicted to gain under 4 meV more in the first or 8 meV in the second, and that gain is counted. One that runs out of steps may have up to 50 meV left. The size correction (after Kumagai and Oba) uses a static permittivity of 22 to 34 by axis.", "At a charge of 0 or above, the vacancy's holes can bond the anions around it in many ways. So further starting structures brought those anions together, or moved one towards the empty site. The most promising new structures, if any, were also relaxed in r²SCAN, and count where it finds them clearly lower. A still lower one isn't ruled out.", "N₂ is taken as no richer than at 1000 K and 1 bar, and all else is at 0 K.", "Each charge's spin was chosen at a k-point that splits degenerate levels, and in PBEsol unless another came close there, so a higher one may be the true one. Only the nearest neighbours are listed, so longer bonds may be left out.", "The remaining notes are on the crystal's structure and ground state.", "The gap in r²SCAN is typically 20 to 30% too narrow, by our tests."], "caution": "Some of these results are doubtful; see the notes after them.", "structure": {"origin_choice": 2, "cell": {"a": 4.17, "c": 8.404}, "sites": [["Ba", "2c", 0.25, 0.25, 0.3481], ["Zr", "2c", 0.25, 0.25, 0.9124], ["N", "2a", 0.75, 0.25, 0], ["N", "2c", 0.25, 0.25, 0.6755]], "relaxed_in": "r²SCAN", "starting_structure": "a calculated one from the Materials Project"}, "values": {"host_band_gap_eV": 2.07, "stable_charges": null, "transition_levels": [{"charges": "0/-2", "above_valence_band_eV": null, "below_conduction_band_eV": null}], "formation_energy_with_fermi_level_at_valence_band_top_eV": {"+2": 3.12, "0": null, "-2": 5.14}, "formation_energy_with_fermi_level_in_mid_gap_eV": 3.08, "growth_for_these_energies": {"favours_the_defect": "most", "chemical_potentials_from_elements_at_0_K_eV": {"Ba": -1.2}, "in_equilibrium_with": ["N₂ gas at 1000 K and 1 bar", "solid ZrN from our own calculations"]}, "opposite_growth": {"chemical_potentials_from_elements_at_0_K_eV": {"Ba": 0.0}, "in_equilibrium_with": ["elemental Ba"], "adds_to_formation_energy_eV": 1.2}}, "ground_state": {"method": "r²SCAN", "program": "our DFT code", "energy_above_hull_meV_per_atom": 0, "magnetic_order": "none"}, "notes_on_the_results": {"notes": ["Aligned by the mean electrostatic potential, HSE06's valence-band top lies 0.48 eV below r²SCAN's, and its conduction-band bottom 0.15 eV above r²SCAN's, whose gap is 1.43 eV with the supercell's settings. Unless it is said below, a deep level stays put while those edges move, so its depth changes by that edge's shift.", "The level (0/−2) isn't given: a further hole may well be held like the one before it, but this method can't show how deeply.", "At a charge of −2, its 5 nearest N (at first 2.75 to 2.96 Å away) move about 0.2 Å outwards. At a charge of +2, with two unpaired electrons and 77% of the atoms' spin on two N, one N atom nearby moves 1.5 Å, and then has 1 N at 1.28 Å, while one other N atom moves 1.4 Å towards the site.", "At a charge of 0 it or the atoms near it can rearrange, but the best such structure that was found misses being stable by 0.71 eV where it comes nearest: one N atom nearby moves 2.1 Å, and then has 1 N at 1.42 Å.", "The following capture's numbers are only for information, and aren't settled, since the energy of one of its two charges isn't. At a charge of +2 the defect can capture an electron from the conduction-band bottom, which frees 1.48 eV. The atoms then move, by 4.5 amu^½ Å in mass-weighted distance, and give 0.94 eV to phonons, so the emission peaks at 0.53 eV. Of that relaxation, 0.21 eV is the correction for the cell's size, mostly for the ions' polarisation beyond it. The motion and its forces are only those within the cell. By the forces that set off that motion, the phonons' mean energy is 54 meV, and so the Huang–Rhys factor is 17. That makes the band 0.53 eV wide at half its height in the cold, and 0.60 eV at 300 K. The two states' parabolas cross 0.08 eV up, which is the classical barrier to capture without light. Any error in HSE06's gap passes into these energies. This capture is at the level (+2/+1), 0.59 eV above the valence-band top and 1.48 eV below the conduction-band bottom. That isn't among the levels above, since the state at a charge of +1 misses being stable by 0.09 eV where it comes nearest. In that state, with one unpaired electron and 80% of the atoms' spin on two N, one N atom nearby moves 2.1 Å, and then has 1 N at 1.33 Å.", "These further numbers aren't settled. By r²SCAN's own states, at +4, +3, +2, +1, 0, −1 and −2, without the trapped one, the metastable (0/−1) lies 0.20 eV above the valence-band top, and (+2/−2) lies 0.51 eV above the valence-band top. A carrier in a wide orbital is counted from its band edge there, and moves with it from r²SCAN to HSE06. The energy of so spread a hole depends on the cell. At its one k-point, the perfect crystal's highest filled level lies 0.27 eV below the valence-band top.", "Whether a charge more positive than 0 is stable isn't known, since that turns on an energy that this method can't give.", "These numbers aren't settled, and are only for information. The charges that came out stable are +2 and −2. With the Fermi level at the valence-band top, the formation energy came out at 3.71 eV at a charge of +1 and 4.77 eV or less at 0. A bound isn't a run's energy, but that of the next charge with a weakly bound carrier added. Counted from the valence-band top, the runs put the level (+2/−2) at 0.51 eV.", "With the Fermi level at the valence-band top, the formation energy is 4.78 eV at a charge of −1. By these runs that charge is never stable.", "The remaining notes are on the crystal's structure and ground state.", "Learned potentials relaxed some other structures of this formula and put them higher, and DFT didn't calculate them, so one may still be lower."]}, "run_times": {"this_property": ["Our DFT code, r²SCAN single point (8 atoms, 64 k-points): 3 s on 4 vCPUs (Intel Xeon 6975P-C).", "Our DFT code, HSE06 single point with band energies (8 atoms, 128 k-points, bands at 1 k-point): 24 s on 16 vCPUs (AMD EPYC).", "Our DFT code, r²SCAN single point with band energies (8 atoms, 128 k-points, bands at 4 k-points): 4 s on 4 vCPUs (Intel Xeon 6975P-C).", "Our DFT code, r²SCAN DFPT Γ-point phonons, permittivity and Born charges with their ground state (8 atoms, 144 k-points, further k-points of its own for the field's response): 68 s on 4 vCPUs (Intel Xeon 6975P-C).", "pydefect, finite-size charge corrections, 36 runs: 2 to 4 s each on 4 vCPUs, summing to 93 s.", "Its runs, timed or not, include those on the perfect crystal, and any on an element, but not those behind its hull of competing phases."]}}